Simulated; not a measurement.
{"material": "amorphous SiO₂/largely crystalline HfO₂ with an oxide layer of 50% V and 50% Y", "family": "dipole layers between amorphous silica and largely crystalline hafnia", "design": {"dopant": "V", "codopant": "Y", "share": 50}, "added_cations_1e14_per_cm2": {"V": 3.63, "Y": 3.63}, "method": "Learned potentials made this structure. NEP89 quenched the two films, and PET-MAD relaxed them, and then, with every mass set to 25 u, melted the middle of the stack at 5000 K, held it at 3200 K for 4.5 ps, cooled it to 1400 K in 9 ps and then to 100 K, and relaxed it. r²SCAN at 500 eV (PAW, Γ point, dipole correction) then relaxed it for up to 12 steps, towards 0.12 eV/Å. Atoms tagged 0 stayed where the potentials put them, and those tagged 2 moved as one body. The undoped stacks' and crystalline oxides' values were calculated beforehand in the DFT code, with the same PAW files. A threshold shift is the vacuum step of a blank, which is the same stack with a layer of HfO₂, less this stack's.", "check_against_measurements": "This method missed its check: for six elements, differences between mean shifts were 0.32 V off, where 0.25 was allowed and predicting no change gives 0.44. That supports a large change's direction, and not its size. The other quantities are unchecked. No measured shift was compared for V. Measured with Y alone, in other stacks: −0.14 V for 0.1 nm of its oxide, and −0.22 V for 0.7 nm (Zheng et al., IEEE Transactions on Electron Devices, 2022).", "limits": "There is no silicon channel, gate metal or fixed charge, and the layer was put at the interface by hand. The potentials have no explicit long-range electrostatics. PET-MAD's energies favour large dipoles more than r²SCAN's do, so it probably exaggerates differences between layers. The slab's free faces can set its gap. The melt's height is fixed by an assumed volume for each oxide, which the added thickness mostly repeats.", "note": "This is one small glass. Its step scatters from glass to glass by 0.6 to 1.2 V, depending on the layer, so only the mean of many is a prediction. A state's shares are as the DFT code divides it among the atoms, and another division would give other shares.", "zero_of_the_shifts": "The blank only adds HfO₂ to HfO₂, which should shift nothing, yet its vacuum step lies 0.26 ± 0.05 V from that of the stack with no layer, for an unknown cause. So the zero of these shifts is unsure by about that much, and those from the blank were mostly more negative than the measured ones. This layer's mean shift is negative from the blank and positive from the stack with no layer, so the calculation doesn't show which way it moves a threshold.", "threshold_shift_of_all_cells_V": {"mean": -0.261, "standard_error": 0.068, "cells": 127, "mean_from_the_stack_with_no_layer": 0.007}, "r2SCAN": {"vacuum_step_hafnia_less_silica_eV": -1.447, "slab_gap_eV": 2.843, "highest_filled_state_shares": {"Si": 0.02, "O": 0.93, "Hf": 0.01, "V": 0.0, "Y": 0.04}, "lowest_empty_state_shares": {"Si": 0.0, "O": 0.29, "Hf": 0.02, "V": 0.68, "Y": 0.01}, "threshold_shift_V": -0.332, "largest_force_left_eV_per_angstrom": 0.068, "dopants": {"V": {"effective_coordination_number": 3.91, "oxygen_bond_angstrom": 1.711, "share_of_its_oxygens_on_Si": 0.13, "share_of_its_oxygens_on_Hf": 0.4}, "Y": {"effective_coordination_number": 4.72, "oxygen_bond_angstrom": 2.221, "share_of_its_oxygens_on_Si": 0.33, "share_of_its_oxygens_on_Hf": 0.2}}, "Si_O_Si_bridges": 45, "oxygens_on_one_Si": 6, "O_O_bonds": 0}, "structure_from_the_learned_potentials": {"cell_angstrom": [10.5, 10.5, 30.0], "elements": "Si O O Si O O O O O O O O O O Si O O O O Si O Si O Si O O O Si O O Si O Si Si O O O O O Si O O Si Si Si Si Si O O O O O O Si Si O O O Si Si Si Si O O O O O O Si Si O O O O O Hf O O Hf Hf O O O Hf Hf O Hf O Hf O O Hf O O O O O O O O O O Hf Hf O Hf O Hf Hf Hf O O Hf O O O O O O O O Hf O O O O O O Hf O O Hf O Hf Hf O Hf O Hf Hf Hf O O O O O O O O O V O O V O O O Y Y O V O O O V O Y Y", "tags": "011000001100101101111111010100100110011011101011111001101100001100000110122221121212221222111222221221211121111121112211121121211222111122212122111111111111111111111111", "positions_angstrom": [[5.218, 5.362, 8.137], [1.534, 5.842, 11.595], [8.107, 3.799, 9.435], [4.324, 3.213, 6.248], [1.137, 1.319, 6.064], [6.629, 0.207, 6.266], [0.399, 10.289, 8.218], [4.559, 6.758, 7.578], [2.582, 4.504, 9.715], [2.745, 0.503, 12.583], [2.836, 3.386, 5.606], [2.194, 7.564, 6.794], [0.708, 8.065, 10.153], [7.838, 1.337, 8.384], [1.604, 3.216, 9.494], [9.65, 5.944, 10.236], [4.456, 1.588, 6.377], [9.044, 9.483, 9.788], [6.264, 7.33, 11.992], [10.188, 2.376, 14.233], [5.676, 5.71, 9.671], [4.612, 9.624, 9.477], [4.279, 0.043, 10.716], [5.438, 3.285, 11.66], [0.028, 6.51, 5.646], [8.644, 2.093, 13.98], [10.154, 7.907, 7.799], [0.248, 6.793, 11.128], [5.563, 3.87, 5.372], [4.366, 4.037, 7.671], [1.358, 1.139, 11.901], [4.326, 9.26, 6.426], [7.028, 4.199, 6.074], [9.44, 4.694, 9.231], [10.022, 7.288, 12.464], [3.38, 8.829, 8.79], [7.637, 2.713, 6.282], [5.38, 9.77, 12.915], [5.128, 1.864, 12.586], [1.472, 2.885, 6.343], [3.85, 6.67, 11.08], [7.928, 9.715, 12.084], [6.733, 8.814, 12.742], [0.607, 7.782, 6.476], [2.984, 5.271, 11.09], [0.201, 0.11, 6.597], [9.002, 10.467, 11.082], [6.558, 4.27, 12.211], [0.088, 0.139, 11.529], [6.011, 2.583, 10.252], [7.377, 8.139, 14.05], [1.792, 2.91, 7.934], [9.182, 0.542, 6.285], [5.37, 7.001, 10.628], [7.552, 2.297, 9.706], [9.522, 5.233, 7.695], [3.98, 4.113, 11.735], [1.833, 1.998, 10.572], [10.381, 8.952, 9.031], [7.81, 1.194, 6.782], [5.103, 0.162, 6.818], [3.623, 8.076, 7.365], [0.072, 3.63, 9.656], [8.372, 1.442, 10.83], [5.194, 0.178, 8.426], [0.514, 9.245, 5.762], [6.644, 5.122, 7.369], [0.252, 3.848, 5.87], [9.777, 5.136, 6.108], [4.36, 0.424, 12.266], [0.74, 2.077, 13.042], [8.309, 4.967, 5.386], [0.118, 2.033, 20.812], [5.418, 8.472, 22.803], [5.419, 5.753, 22.619], [1.921, 7.007, 24.2], [1.92, 5.754, 22.619], [0.034, 3.957, 14.45], [8.72, 5.87, 20.552], [5.416, 1.752, 24.192], [6.962, 7.008, 20.405], [3.666, 0.459, 24.557], [3.633, 2.881, 17.024], [7.167, 9.589, 23.089], [0.168, 4.344, 23.106], [1.915, 3.227, 22.81], [3.591, 8.549, 19.296], [7.165, 2.899, 24.626], [8.915, 1.752, 24.195], [8.918, 3.23, 22.814], [2.508, 0.384, 16.014], [3.464, 3.026, 18.996], [6.958, 1.811, 20.137], [7.167, 8.153, 24.623], [1.911, 0.503, 22.606], [8.922, 5.758, 22.625], [8.915, 0.505, 22.606], [1.92, 8.474, 22.802], [5.526, 9.308, 19.423], [0.166, 2.898, 24.628], [5.416, 0.501, 22.605], [5.32, 4.079, 18.994], [3.668, 4.342, 23.099], [1.85, 0.801, 20.516], [0.185, 4.9, 20.857], [5.354, 5.673, 20.397], [3.67, 8.155, 24.621], [2.092, 5.842, 20.498], [7.348, 3.3, 18.754], [0.168, 3.456, 19.137], [1.668, 7.428, 19.304], [7.304, 9.951, 21.016], [5.419, 7.005, 24.202], [9.081, 2.172, 18.805], [7.154, 8.259, 17.402], [1.663, 2.037, 18.871], [7.165, 0.457, 24.562], [3.671, 5.71, 24.574], [4.598, 1.096, 18.522], [9.333, 7.523, 19.571], [6.837, 2.834, 16.915], [3.669, 9.59, 23.085], [7.107, 4.555, 20.965], [8.942, 10.023, 18.968], [7.169, 5.71, 24.579], [2.033, 9.93, 19.004], [8.919, 8.476, 22.811], [0.184, 9.889, 20.87], [8.909, 0.904, 20.445], [5.418, 3.226, 22.807], [0.176, 5.711, 24.582], [1.915, 1.752, 24.193], [3.666, 4.528, 20.958], [5.335, 0.56, 20.45], [7.471, 8.683, 19.389], [2.023, 4.552, 18.976], [0.17, 9.592, 23.087], [0.163, 0.457, 24.562], [8.921, 7.009, 24.207], [0.251, 8.915, 18.999], [7.168, 4.344, 23.104], [3.586, 9.797, 20.973], [3.666, 2.899, 24.623], [0.173, 8.155, 24.621], [5.622, 8.414, 9.872], [10.362, 4.258, 17.137], [0.519, 6.484, 15.578], [4.824, 6.819, 18.422], [6.898, 5.548, 17.57], [5.42, 6.515, 15.646], [4.093, 0.42, 16.92], [8.861, 4.628, 19.07], [8.58, 5.774, 15.092], [10.11, 5.092, 15.694], [0.072, 1.53, 15.605], [4.074, 9.286, 17.317], [0.207, 9.412, 17.004], [6.684, 2.06, 14.793], [5.117, 4.296, 16.598], [3.802, 7.038, 20.686], [0.853, 10.473, 15.803], [5.28, 0.599, 15.78], [3.652, 1.828, 20.69], [5.796, 3.944, 14.661], [6.082, 6.942, 17.176], [0.528, 9.631, 14.41], [6.714, 5.727, 13.833], [9.618, 7.845, 14.411]]}, "structure_after_r2SCAN": {"cell_angstrom": [10.5, 10.5, 30.0], "elements": "Si O O Si O O O O O O O O O O Si O O O O Si O Si O Si O O O Si O O Si O Si Si O O O O O Si O O Si Si Si Si Si O O O O O O Si Si O O O Si Si Si Si O O O O O O Si Si O O O O O Hf O O Hf Hf O O O Hf Hf O Hf O Hf O O Hf O O O O O O O O O O Hf Hf O Hf O Hf Hf Hf O O Hf O O O O O O O O Hf O O O O O O Hf O O Hf O Hf Hf O Hf O Hf Hf Hf O O O O O O O O O V O O V O O O Y Y O V O O O V O Y Y", "tags": "011000001100101101111111010100100110011011101011111001101100001100000110122221121212221222111222221221211121111121112211121121211222111122212122111111111111111111111111", "positions_angstrom": [[5.218, 5.362, 8.137], [1.506, 5.867, 11.602], [8.082, 3.814, 9.436], [4.324, 3.213, 6.248], [1.137, 1.319, 6.064], [6.629, 0.207, 6.266], [0.399, 10.289, 8.218], [4.559, 6.758, 7.578], [2.525, 4.56, 9.679], [2.672, 0.581, 12.595], [2.836, 3.386, 5.606], [2.194, 7.564, 6.794], [0.704, 8.072, 10.153], [7.838, 1.337, 8.384], [1.578, 3.243, 9.486], [9.632, 5.954, 10.238], [4.456, 1.588, 6.377], [9.021, 9.465, 9.766], [6.2, 7.382, 11.986], [9.907, 2.489, 14.112], [5.668, 5.732, 9.667], [4.588, 9.647, 9.48], [4.196, 0.063, 10.707], [5.392, 3.328, 11.63], [0.028, 6.51, 5.646], [8.346, 2.347, 13.839], [10.154, 7.907, 7.799], [0.219, 6.813, 11.131], [5.563, 3.87, 5.372], [4.366, 4.037, 7.671], [1.275, 1.183, 11.902], [4.326, 9.26, 6.426], [7.028, 4.199, 6.074], [9.418, 4.705, 9.231], [9.988, 7.329, 12.455], [3.38, 8.829, 8.79], [7.637, 2.713, 6.282], [5.324, 9.834, 12.892], [5.05, 1.921, 12.552], [1.472, 2.885, 6.343], [3.816, 6.699, 11.034], [7.9, 9.719, 12.059], [6.67, 8.875, 12.724], [0.607, 7.782, 6.476], [2.94, 5.307, 11.058], [0.201, 0.11, 6.597], [8.973, 10.464, 11.046], [6.476, 4.341, 12.196], [0.064, 0.141, 11.467], [5.994, 2.604, 10.244], [7.278, 8.207, 14.051], [1.792, 2.91, 7.934], [9.182, 0.542, 6.285], [5.342, 7.032, 10.605], [7.535, 2.308, 9.698], [9.522, 5.233, 7.695], [3.926, 4.141, 11.685], [1.798, 2.057, 10.6], [10.381, 8.952, 9.031], [7.81, 1.194, 6.782], [5.103, 0.162, 6.818], [3.623, 8.076, 7.365], [0.041, 3.63, 9.641], [8.349, 1.442, 10.815], [5.194, 0.178, 8.426], [0.514, 9.245, 5.762], [6.644, 5.122, 7.369], [0.252, 3.848, 5.87], [9.777, 5.136, 6.108], [4.285, 0.48, 12.251], [0.528, 2.069, 13.019], [8.309, 4.967, 5.386], [-0.392, 2.319, 20.756], [4.887, 8.799, 22.726], [4.888, 6.08, 22.541], [1.39, 7.335, 24.123], [1.389, 6.081, 22.541], [-0.114, 4.027, 14.389], [8.205, 6.176, 20.47], [4.885, 2.079, 24.115], [6.434, 7.305, 20.305], [3.135, 0.786, 24.479], [3.124, 3.219, 16.924], [6.636, 9.917, 23.012], [-0.363, 4.672, 23.029], [1.384, 3.554, 22.733], [3.07, 8.85, 19.198], [6.633, 3.226, 24.549], [8.384, 2.079, 24.117], [8.386, 3.558, 22.736], [2.05, 0.667, 16.004], [2.931, 3.339, 18.874], [6.428, 2.117, 20.095], [6.636, 8.481, 24.545], [1.38, 0.831, 22.528], [8.39, 6.085, 22.548], [8.383, 0.832, 22.528], [1.388, 8.801, 22.725], [4.998, 9.615, 19.362], [-0.366, 3.226, 24.55], [4.885, 0.828, 22.527], [4.784, 4.382, 18.901], [3.136, 4.669, 23.022], [1.348, 1.088, 20.432], [-0.34, 5.203, 20.814], [4.823, 5.981, 20.295], [3.138, 8.483, 24.544], [1.568, 6.15, 20.433], [6.841, 3.639, 18.745], [-0.345, 3.729, 19.128], [1.134, 7.73, 19.25], [6.792, 10.246, 20.932], [4.887, 7.333, 24.124], [8.546, 2.481, 18.782], [6.635, 8.54, 17.324], [1.152, 2.326, 18.804], [6.633, 0.785, 24.484], [3.14, 6.038, 24.496], [4.101, 1.384, 18.412], [8.805, 7.837, 19.522], [6.377, 3.087, 16.919], [3.137, 9.918, 23.008], [6.592, 4.857, 20.852], [8.428, 10.324, 18.868], [6.638, 6.038, 24.502], [1.505, 10.224, 18.891], [8.388, 8.804, 22.734], [-0.337, 10.186, 20.789], [8.385, 1.189, 20.37], [4.887, 3.553, 22.73], [-0.355, 6.038, 24.505], [1.383, 2.079, 24.116], [3.147, 4.855, 20.894], [4.816, 0.872, 20.377], [6.944, 8.98, 19.3], [1.494, 4.854, 18.929], [-0.362, 9.919, 23.01], [-0.368, 0.784, 24.485], [8.39, 7.336, 24.13], [-0.274, 9.199, 18.924], [6.636, 4.672, 23.027], [3.045, 10.107, 20.883], [3.134, 3.227, 24.545], [-0.359, 8.482, 24.544], [5.613, 8.452, 9.871], [9.959, 4.332, 17.072], [0.347, 6.547, 15.56], [4.298, 7.102, 18.301], [6.402, 5.822, 17.539], [5.064, 6.722, 15.517], [3.663, 0.68, 16.837], [8.399, 4.956, 18.972], [8.403, 5.835, 15.028], [9.912, 5.161, 15.621], [-0.404, 1.593, 15.502], [3.634, 9.545, 17.216], [-0.281, 9.512, 16.867], [6.443, 2.25, 14.848], [4.675, 4.527, 16.458], [3.289, 7.349, 20.578], [0.456, 10.604, 15.737], [4.842, 0.896, 15.684], [3.146, 2.135, 20.577], [5.513, 4.1, 14.596], [5.588, 7.205, 17.083], [0.319, 9.758, 14.32], [6.542, 5.821, 13.8], [9.51, 7.918, 14.381]]}, "run_times": ["melt and quench of 2 cells with the learned potential PET-MAD, 64 runs (168 atoms): 2,280 to 5,525 s each on 4 vCPUs (AMD EPYC, Intel Xeon).", "r²SCAN relaxation, 128 runs (168 atoms): 89 to 735 s each on 16 vCPUs (AMD EPYC, Intel Xeon).", "HSE06 single point, 4 runs (168 atoms): 454 to 712 s each on 16 vCPUs (AMD EPYC)."]}